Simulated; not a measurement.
{"formula": "B6P", "space_group": "R-3m", "property": "the elastic constants, and the bulk, shear and Young's moduli, in a hybrid", "method": {"name": "small strains in a hybrid, starting from the crystal as relaxed in B3LYP", "program": "dft", "run_in": "B3LYP", "as_run": ["The DFT code strained the relaxed crystal in B3LYP. Its stresses are corrected for a coarse k-mesh by runs of r²SCAN."], "in_general": "The crystal is strained slightly along each independent direction, in the hybrid that relaxed it and its own magnetic order. Each cell's atoms are relaxed on a coarse k-mesh, and r²SCAN's change of stress on a fine one corrects for that, except in a magnetic or correlated insulator, or where a strain nearly closes r²SCAN's gap. The moduli are Hill's means at 0 K. The DFT code relaxes the crystal and each strained cell's atoms, and gives the stresses. Our own scripts combine them and fit the constants."}, "notes": ["The DFT code strained the relaxed crystal in B3LYP. Its stresses are corrected for a coarse k-mesh by runs of r²SCAN."], "structure": {"cell": {"a": 5.99, "c": 11.862}, "sites": [["B", "18h", 0.1048, 0.8952, 0.383], ["B", "18h", 0.1552, 0.8448, 0.5285], ["P", "6c", 0, 0, 0.095]], "relaxed_in": "B3LYP", "starting_structure": "a calculated one from the Materials Project"}, "values": {"bulk_modulus_in_GPa": 202, "shear_modulus_in_GPa": 206, "Young's_modulus_in_GPa": 461}, "notes_on_the_results": {"notes": ["Elastic constants in GPa (atoms relaxed under strains of about 1%, x along a and y in the plane of a and b): C₁₁ = 491, C₁₂ = 77.5, C₁₃ = 63.8, C₃₃ = 431, C₄₄ = 210, C₁₄ = −8.1.", "A polycrystal, by Hill's mean: bulk modulus 202 GPa, shear modulus 206 GPa, Young's modulus 461 GPa, Poisson's ratio 0.12.", "Held at B3LYP's lattice and not its own, and with its atoms relaxed, r²SCAN gives a bulk modulus of 202 GPa and a shear modulus of 202 GPa."]}, "run_times": {"this_calculation": ["r²SCAN relaxation in a fixed cell for the elastic constants (14 atoms, 175 k-points, 4 steps): 7 s on 4 vCPUs (AMD EPYC).", "r²SCAN relaxation in a fixed cell for the elastic constants, 4 runs (14 atoms, 175 k-points): from 5 s to 8 s (both of those: 4 steps) on 16 vCPUs (AMD EPYC), summing to 25 s.", "B3LYP relaxation in a fixed cell for the elastic constants, 4 runs (14 atoms, 50 k-points, 3 steps): 7 to 12 s each on 16 vCPUs (AMD EPYC), summing to 37 s.", "r²SCAN single point for the elastic constants, 8 runs (14 atoms): from 3 s (50 k-points) to 5 s (175 k-points) on 4 vCPUs (AMD EPYC), summing to 32 s.", "Together these used 19 vCPU-minutes."]}}